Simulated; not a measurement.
{"formula": "BaMg2", "space_group": "Fd-3m", "property": "orbital make-up of the electronic states", "method": {"name": "r²SCAN, with Löwdin's projections of the states", "program": "our DFT code", "known_error": "In our tests on 61 crystals, our DFT code and VASP agreed within 0.05 eV on a centre and 1 point on a share nine times in ten, but another choice of orbitals often changes a share by 10 to 60% of itself, and typically moves a centre by 0.1 eV, or by 0.3 for an early metal's d and 0.7 for a metal's p."}, "notes": ["Our DFT code projects the states on free atoms' orbitals, made orthogonal by Löwdin's method, and our own script averages over energy, so counts and shares are approximate.", "A shell's centre is the mean energy of the middle 80% of its filled states, over all its element's atoms, and its marks are the means around their 10% and 90% points. Its count includes its share of the bonds, so a formally empty shell has one too.", "Energies are from the Fermi level, and states are counted down to −17 eV. A shell may have gaps between its marks, so its centre is a mean and needn't be a level. Weight in a distant band can pull a mark far out, and the centre too.", "Densities of states are of both spins, and are converged to about 5%, except beside narrow peaks and in dips. Those at the Fermi level are averaged over about 0.1 eV, so beside a steep edge they take in its tail.", "The empty d shell of Ba is projected on for the shares, and not for the counts.", "The d shell of Ba is wide enough to take in part of the neighbours' states, so its weight at the Fermi level can be too high.", "These states are calculated without spin–orbit coupling, which would split Ba 5p."], "caution": "Some of these results are doubtful; see the notes after them.", "values": {"filled_shells": {"Ba 5p": {"electrons_per_atom": 6.0, "centre_eV": -14.15, "lower_mark_eV": -14.4, "upper_mark_eV": -13.9}}, "states_at_the_fermi_level_per_eV_per_atom": 1.25, "mean_states_per_eV_per_atom_in_ranges_from_the_fermi_level": {"−1.5 to 0 eV": 0.61, "−0.3 to 0 eV": 1.04, "0 to 0.3 eV": 0.86, "0 to 1.5 eV": 0.77}, "shares_at_the_fermi_level_percent": {"Ba 5d": 55, "the rest": 45}, "states_at_the_fermi_level_per_eV_per_atom_of_its_element": {"Ba 5d": 2.05}}, "structure": {"origin_choice": 2, "cell": {"a": 9.37}, "sites": [["Ba", "8a", 0.125, 0.125, 0.125], ["Mg", "16d", 0.5, 0.5, 0.5]], "relaxed_in": "r²SCAN", "starting_structure": "a calculated one from the Open Quantum Materials Database"}, "ground_state": {"method": "r²SCAN", "program": "our DFT code", "energy_above_hull_meV_per_atom": 15, "magnetic_order": "none"}, "notes_on_the_results": {"notes": ["Within 1.5 eV of the Fermi level the density of states, per eV and atom and averaged over about 0.1 eV, is highest (1.25) at the Fermi level. It stays above half of that from −0.53 to +0.23 eV. Within 1.5 eV of the Fermi level it is lowest (0.16) at −1.00 eV.", "The rest of the states lies in shells that aren't named, such as most elements' outer s, or in no orbital, as between the atoms. At the Fermi level it is so large that the named shells are a poor description. Most metals' empty p shells aren't projected on, so their neighbours' counts and shares take in part of that weight.", "The remaining notes are on the crystal's structure and ground state.", "The crystal lies 15 meV per atom above another structure of this formula, a measured one (COD 4311321) in space group P6_3/mmc."]}, "run_times": {"this_property": ["Our DFT code, r²SCAN single point with density of states, 2 runs (6 atoms, 7×7×7 k-mesh, 12×12×12 k-mesh for the density of states): 15 s each on 4 vCPUs (AMD EPYC).", "Of these, the runs added for the analysis of the shells (methods run: r²SCAN) used 60 vCPU-seconds.", "Of these, the runs added for the analysis of the Fermi level (methods run: r²SCAN) used 60 vCPU-seconds.", "A calculation may also rest on runs that weren't added for it."]}}